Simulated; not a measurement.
{"subject": "Diffusion of one Cu adatom on Ag(111) under 1.5% of biaxial compression", "series": ["Adatoms on Ag(111) under 1.5% of biaxial compression, in which the adatom changes", "Cu adatoms on Ag(111), under strain, in which the biaxial strain changes"], "substrate": "The cell has Ag₆₄ and one adatom, in 11.36 × 11.36 Å at 60°, and is 22.6 Å high. It was cut from the fcc crystal (a = 4.077 Å in r²SCAN+rVV10), with close-packed rows along x, and its lowest 32 atoms are held. The clean slab was relaxed in each semilocal method, also from one random shake, which found nothing lower by over 0.02 eV. No other reconstruction was tried, whatever the real face does.", "method": {"r²SCAN+rVV10": "Plane-wave PAW in the DFT code, with a cutoff of 450 eV (the middle of a smooth one), 3 × 3 k-points centred on Γ, Gaussian smearing of 0.15 eV extrapolated to zero, and a dipole correction. Sites and saddles were run without spin, unless a test of each found a lower magnetic state. Each site and saddle is converged to 0.03 eV/Å on DFT's own forces, and each saddle's DFT curvature along its path is negative or nearly zero, unless a doubt says otherwise. Forces had an SCF tolerance of 1e-6 eV an atom, which is looser than the default. Each energy had the default, and the program's search for lower electronic states.", "PBEsol": "Converged in the same way at its own lattice constant (-0.6%), with a cutoff of 420 eV. Its points began at r²SCAN+rVV10's, and it had no search of its own for other sites or paths.", "RPBE": "Converged in the same way at its own lattice constant (+3.3%), with a cutoff of 420 eV. Its points began at r²SCAN+rVV10's, and it had no search of its own for other sites or paths.", "search": "The learned potential PET-MAD-S v1.6.0, corrected to this case's 9 r²SCAN+rVV10 points, proposed the structures. From 6 unlike places it found 2 sites and traced 1 path between sites, and 4 exchanges with one surface atom, of which DFT followed the lowest if it came within about 0.6 eV of the hops. Every energy here is DFT's, but which sites a saddle joins, and the stability of each point in other directions, rest on that corrected potential. An exchange that DFT didn't follow can still end far below the adatom's lowest site.", "left_out": "The energies have no zero-point or thermal part, and no spin–orbit coupling. The cell is neutral, and the surface has no defects but those named."}, "known_errors": ["No measurement on a strained, capped, alloyed or partly covered metal was compared. Against 87 measured barriers on flat faces, mostly of metals, r²SCAN+rVV10's median error is 26% (0.08 eV), more often too high than too low, which misses our mark of 20%. Between cases that share an adatom or a substrate and differ by over 0.1 eV, it has the right order in 169 of 186 pairs, with a mean error of 47% of the mean difference. The measurements have errors too, and those of different laboratories sometimes differ severalfold. On the 67 that all three have, the median errors are 25% in r²SCAN+rVV10, 26% in PBEsol and 19% in RPBE.", "Against 26 measured adsorption energies of metal atoms, nearly all on metals, r²SCAN+rVV10's median error is 26% (0.53 eV; always guessing the measured median gives 15%), and it binds too strongly in 21. That misses our mark of 10%.", "A harder search from other starts, begun on another potential, was made for 24 random cases of this sort. It changed none of 31 barriers by over 0.03 eV, and 2 more had a value in only one of the searches. Rearranged structures are only met by chance, and it met one over 0.1 eV below the usual search's lowest in 1 of those cases. In one its lowest site was 1.6 eV (20%) higher.", "In 15 random cases on flat metals, two more layers with a finer k-mesh and more vacuum changed barriers by a mean of 0.01 eV (2% of their mean size) and at most 0.03 eV, and adsorption energies by a mean of 0.04 eV (1% or less of their mean size) and at most 0.14 eV. In 1 case the larger cell gave no barrier. In one more the two cells' lowest sites were unlike structures, 2.8 eV apart.", "In 11 random cases on flat metals, a wider cell changed barriers by a mean of 0.01 eV (3% of their mean size) and at most 0.07 eV, and adsorption energies by a mean of 0.04 eV (1% of their mean size) and at most 0.11 eV. In one more the two cells' lowest sites were unlike structures, 1.1 eV apart."], "meanings": "An adsorption energy is from the clean slab and the free atom, and is negative where the atom binds. A barrier for hopping is the highest saddle on the lowest route that was found from the adatom's lowest site to a copy of it, less that site's energy. A structure counts as rearranged, and not as a site, if an atom of the slab has left its place, or if the adatom lies over 2 Å below where it would touch the slab from above (by covalent radii).", "energies_eV": {"barrier for hopping, in the easiest direction": {"r²SCAN+rVV10": 0.075, "PBEsol": 0.082, "RPBE": 0.068}, "adsorption energy": {"r²SCAN+rVV10": -2.679, "PBEsol": -2.713, "RPBE": -1.884}}, "agreement_between_methods": ["The barrier for hopping spans 0.014 eV among these 3 methods, or 19% of their mean size.", "The adsorption energy spans 0.829 eV among these 3 methods, or 34% of their mean size.", "They agree on the sign of each energy that more than one of them gives."], "rates_per_second": {"about": "At 25, 100, 250 and 400 °C, for crossing one copy of that saddle from the site that its barrier counts from, by transition-state theory with no tunnelling or recrossing. Every method takes r²SCAN+rVV10's prefactors, which treat the adatom alone, on a held slab, as a quantum harmonic oscillator. The prefactors haven't been checked against measurements, and an error of 0.1 eV in a barrier changes a rate 49-fold at 25 °C and 5.6-fold at 400 °C.", "hopping, in the easiest direction": {"prefactor": "2.0e12, 2.0e12, 2.0e12, 2.0e12 (from vibrations of 2.7, 2.7 and 5.1 THz at the site, and 3.6 and 5.2 THz across the saddle)", "note": "The barrier is under 3 kT from 25 °C in r²SCAN+rVV10 and RPBE, and from 100 °C in PBEsol. The motion is then no longer by separate hops, and the rate is only a scale.", "r²SCAN+rVV10": "1.1e11, 1.9e11, 3.8e11, 5.5e11", "PBEsol": "8.2e10, 1.6e11, 3.2e11, 4.9e11", "RPBE": "1.4e11, 2.4e11, 4.4e11, 6.2e11", "fastest_over_slowest": "1.7, 1.5, 1.4, 1.3"}}, "routes_in_r²SCAN+rVV10": {"barrier for hopping, in the easiest direction": "Routes of this height span the whole plane. On the corrected potential one of them has 2 moves, of 1.6 and 1.6 Å, and advances by (-1.4, -2.5) Å."}, "sites_and_saddles_in_r²SCAN+rVV10": {"lowest site": {"place": "an fcc hollow (above no atom of the second layer)", "nearest_neighbours_A": "3 Ag at 2.52", "height_over_the_clean_slab's_outermost_atom_A": 1.88, "most_displaced_atom_of_the_slab": "Ag, by 0.04 Å", "adatom's_Bader_charge_e": 0.06, "adatom's_Hirshfeld_moment_muB": 0.0, "change_in_the_work_function_eV": -0.28, "atoms_around_the_adatom_A": "Cu 0.00 0.00 0.00; Ag 1.45 -0.84 -1.89; Ag 0.00 1.67 -1.89; Ag -1.45 -0.84 -1.89; Ag 2.84 1.64 -1.87; Ag 0.00 -3.27 -1.87; Ag -2.84 1.64 -1.87"}, "saddle of the hop": {"energy_over_the_lowest_site_eV": 0.075, "place": "a bridge", "nearest_neighbours_A": "2 Ag at 2.46, 1 Ag at 2.93", "height_over_the_clean_slab's_outermost_atom_A": 1.85, "most_displaced_atom_of_the_slab": "Ag, by 0.14 Å", "adatom's_Bader_charge_e": 0.06, "adatom's_Hirshfeld_moment_muB": 0.0, "change_in_the_work_function_eV": -0.27, "adatom's_rough_share_of_the_motion_along_the_path": 0.95, "atoms_around_the_adatom_A": "Cu 0.00 0.00 0.00; Ag 1.51 0.02 -1.95; Ag -1.51 0.02 -1.95; Ag 0.00 -2.36 -1.74; Ag 0.00 2.40 -1.74; Ag -2.86 -2.45 -1.86; Ag 2.86 -2.45 -1.86; Ag 2.85 2.49 -1.86; Ag -2.86 2.49 -1.86"}, "other site 1": {"energy_over_the_lowest_site_eV": 0.008, "place": "an hcp hollow (above an atom of the second layer)", "nearest_neighbours_A": "3 Ag at 2.53", "height_over_the_clean_slab's_outermost_atom_A": 1.88, "most_displaced_atom_of_the_slab": "Ag, by 0.03 Å", "adatom's_Bader_charge_e": 0.06, "adatom's_Hirshfeld_moment_muB": 0.0, "change_in_the_work_function_eV": -0.28, "atoms_around_the_adatom_A": "Cu 0.00 0.00 0.00; Ag 1.44 0.83 -1.90; Ag 0.00 -1.67 -1.90; Ag -1.45 0.83 -1.90; Ag 2.84 -1.64 -1.87; Ag 0.00 3.28 -1.87; Ag -2.84 -1.64 -1.87"}}, "clean_surface": {"work_function_eV": {"r²SCAN+rVV10": 4.55, "PBEsol": 4.66, "RPBE": 4.27}, "top_layer's_d_band_centre_from_the_Fermi_level_eV": {"r²SCAN+rVV10": {"Ag": -4.51}}}, "free_atom": {"moment_muB": {"r²SCAN+rVV10": 1.0, "PBEsol": 1.0, "RPBE": 1.0}}, "run_times": ["r²SCAN+rVV10 relaxation of a bulk metal in the DFT code (1 atoms): 8 s on 8 vCPUs (AMD EPYC).", "r²SCAN+rVV10 relaxation of a clean slab (64 atoms): 290 s on 16 vCPUs (AMD EPYC).", "search for sites and paths on the learned potential PET-MAD-S v1.6.0 (65 atoms): 225 s on 8 vCPUs (AMD EPYC).", "r²SCAN+rVV10 single points that steer the search in the DFT code, 2 runs (65 atoms): 63 to 392 s each on 16 vCPUs (Intel Xeon).", "search for sites and paths on the learned potential PET-MAD-S v1.6.0, corrected to the DFT points so far, 2 runs (65 atoms): 167 to 283 s each on 8 vCPUs (AMD EPYC).", "r²SCAN+rVV10 points that settle a minimum, and its search for lower states, in the DFT code, 2 runs (65 atoms): 410 to 1,237 s each on 16 vCPUs (Intel Xeon).", "r²SCAN+rVV10 points that settle a saddle, and its search for lower states, in the DFT code (65 atoms): 596 s on 16 vCPUs (Intel Xeon).", "r²SCAN+rVV10 single point of a clean slab, with the search for lower states, in the DFT code (64 atoms): 331 s on 16 vCPUs (AMD EPYC).", "r²SCAN+rVV10 states of a free atom in the DFT code (1 atoms): 31 s on 8 vCPUs (AMD EPYC).", "r²SCAN+rVV10 single points for the adatom's vibrations in the DFT code, 2 runs (65 atoms): 439 to 485 s each on 16 vCPUs (AMD EPYC 9755).", "PBEsol relaxation of a bulk metal in the DFT code (1 atoms): 8 s on 8 vCPUs (AMD EPYC).", "PBEsol relaxation of a clean slab, 2 runs (64 atoms): 42 to 643 s each on 16 vCPUs (Intel Xeon).", "PBEsol single point of a clean slab, with the search for lower states, in the DFT code (64 atoms): 177 s on 16 vCPUs (AMD EPYC).", "PBEsol states of a free atom in the DFT code (1 atoms): 11 s on 8 vCPUs (AMD EPYC).", "PBEsol points that settle a minimum, and its search for lower states, in the DFT code, 2 runs (65 atoms): 246 to 354 s each on 16 vCPUs (Intel Xeon).", "PBEsol points that settle a saddle, and its search for lower states, in the DFT code (65 atoms): 306 s on 16 vCPUs (Intel Xeon).", "RPBE relaxation of a bulk metal in the DFT code (1 atoms): 8 s on 8 vCPUs (AMD EPYC).", "RPBE relaxation of a clean slab, 2 runs (64 atoms): 30 to 497 s each on 16 vCPUs (AMD EPYC 9755).", "RPBE single point of a clean slab, with the search for lower states, in the DFT code (64 atoms): 641 s on 16 vCPUs (Intel Xeon).", "RPBE states of a free atom in the DFT code (1 atoms): 11 s on 8 vCPUs (AMD EPYC).", "RPBE points that settle a minimum, and its search for lower states, in the DFT code, 2 runs (65 atoms): 239 to 253 s each on 16 vCPUs (AMD EPYC).", "RPBE points that settle a saddle, and its search for lower states, in the DFT code (65 atoms): 427 s on 16 vCPUs (AMD EPYC)."]}